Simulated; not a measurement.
{"material": "amorphous SiO₂/largely crystalline HfO₂ with an oxide layer of Hg", "family": "dipole layers between amorphous silica and largely crystalline hafnia", "design": {"dopant": "Hg", "codopant": null, "share": 50}, "added_cations_1e14_per_cm2": {"Hg": 7.26}, "method": "Learned potentials made this structure. NEP89 quenched the two films, and PET-MAD relaxed them, and then, with every mass set to 25 u, melted the middle of the stack at 5000 K, held it at 3200 K for 4.5 ps, cooled it to 1400 K in 9 ps and then to 100 K, and relaxed it. r²SCAN at 500 eV (PAW, Γ point, dipole correction) then relaxed it for up to 12 steps, towards 0.12 eV/Å. Atoms tagged 0 stayed where the potentials put them, and those tagged 2 moved as one body. The undoped stacks' and crystalline oxides' values were calculated beforehand in the DFT code, with the same PAW files. A threshold shift is the vacuum step of a blank, which is the same stack with a layer of HfO₂, less this stack's.", "check_against_measurements": "This method missed its check: for six elements, differences between mean shifts were 0.32 V off, where 0.25 was allowed and predicting no change gives 0.44. That supports a large change's direction, and not its size. The other quantities are unchecked. No measured shift was compared for Hg.", "limits": "There is no silicon channel, gate metal or fixed charge, and the layer was put at the interface by hand. The potentials have no explicit long-range electrostatics. PET-MAD's energies favour large dipoles more than r²SCAN's do, so it probably exaggerates differences between layers. The slab's free faces can set its gap. The melt's height is fixed by an assumed volume for each oxide, which the added thickness mostly repeats.", "note": "This is one small glass. Its step scatters from glass to glass by 0.6 to 1.2 V, depending on the layer, so only the mean of many is a prediction. A state's shares are as the DFT code divides it among the atoms, and another division would give other shares.", "zero_of_the_shifts": "The blank only adds HfO₂ to HfO₂, which should shift nothing, yet its vacuum step lies 0.26 ± 0.05 V from that of the stack with no layer, for an unknown cause. So the zero of these shifts is unsure by about that much, and those from the blank were mostly more negative than the measured ones.", "r2SCAN": {"vacuum_step_hafnia_less_silica_eV": -0.67, "slab_gap_eV": 2.75, "highest_filled_state_shares": {"Si": 0.01, "O": 0.79, "Hf": 0.02, "Hg": 0.17}, "lowest_empty_state_shares": {"Si": 0.03, "O": 0.53, "Hf": 0.04, "Hg": 0.41}, "threshold_shift_V": -0.571, "largest_force_left_eV_per_angstrom": 0.065, "dopants": {"Hg": {"effective_coordination_number": 2.68, "oxygen_bond_angstrom": 2.095, "share_of_its_oxygens_on_Si": 0.47, "share_of_its_oxygens_on_Hf": 0.59}}, "Si_O_Si_bridges": 44, "oxygens_on_one_Si": 8, "O_O_bonds": 0}, "structure_from_the_learned_potentials": {"cell_angstrom": [10.5, 10.5, 29.0], "elements": "Si Si O O O O Si Si O Si Si Si O O Si O O O O O Si Si Si O Si Si O O Si Si O Si O O O O O Si Si O O O O O O O O O O O Si O Si O O O Si O O O Si O O O O O O O O Si Si O O O O O Hf Hf Hf O O O Hf O O O O O Hf O Hf O Hf O O O O Hf O O Hf O Hf Hf Hf O O Hf Hf O Hf O O O O O Hf O O O O O Hf Hf Hf O Hf O Hf O O O O O O Hf O O O O O Hf O Hf O Hg Hg O Hg Hg O Hg Hg Hg O O O Hg O O", "tags": "1110111010001000001010101001111100010000111001100100101001011110011001011121111112121222212121211222122211121122221211122121211222111122222211211111111111111111", "positions_angstrom": [[1.616, 0.578, 12.242], [7.988, 1.126, 9.182], [2.095, 5.804, 9.623], [2.651, 1.291, 7.217], [1.763, 9.909, 13.322], [2.647, 9.465, 16.369], [3.366, 7.873, 12.506], [8.625, 1.405, 6.108], [5.709, 4.765, 13.281], [2.862, 2.906, 7.148], [1.826, 6.92, 8.501], [10.411, 3.842, 6.058], [4.342, 6.624, 12.262], [6.499, 3.457, 7.381], [7.624, 4.631, 7.425], [4.256, 3.054, 6.226], [7.015, 5.874, 6.601], [8.949, 10.359, 5.685], [6.223, 9.011, 12.331], [7.37, 8.236, 5.56], [9.261, 1.826, 11.704], [3.783, 0.12, 7.255], [2.862, 4.409, 9.941], [3.461, 9.398, 6.224], [7.493, 8.162, 11.826], [7.291, 8.768, 8.766], [8.755, 1.414, 7.751], [8.827, 0.67, 17.892], [8.437, 2.828, 14.503], [7.91, 3.821, 10.178], [3.013, 2.953, 16.469], [4.432, 5.026, 12.299], [2.096, 7.242, 5.355], [6.136, 8.044, 7.876], [7.091, 1.838, 5.622], [3.241, 4.304, 13.092], [9.135, 4.276, 6.971], [0.604, 6.722, 5.842], [6.324, 7.329, 6.412], [3.176, 3.6, 8.606], [2.531, 1.858, 12.678], [0.128, 1.228, 12.269], [7.174, 2.458, 9.655], [7.843, 4.937, 8.989], [9.776, 2.42, 5.476], [7.424, 7.986, 10.188], [1.65, 8.368, 9.275], [1.421, 3.504, 6.641], [3.222, 7.095, 7.677], [9.298, 3.266, 10.881], [3.409, 7.758, 6.199], [8.639, 8.682, 7.807], [7.264, 5.124, 12.868], [4.869, 7.239, 5.69], [3.496, 8.737, 11.152], [10.0, 7.893, 5.577], [8.78, 8.806, 6.158], [1.924, 0.143, 10.673], [7.026, 10.352, 9.014], [7.164, 4.519, 11.387], [2.0, 3.402, 12.502], [8.255, 4.382, 13.917], [1.838, 3.628, 10.907], [5.224, 0.85, 7.03], [3.758, 9.966, 8.716], [8.261, 1.953, 13.041], [4.285, 4.576, 10.738], [0.204, 5.249, 5.221], [0.657, 6.54, 7.459], [2.724, 9.455, 9.902], [5.748, 2.313, 6.509], [8.876, 0.784, 10.501], [6.052, 8.336, 17.902], [6.341, 2.55, 20.097], [7.922, 2.565, 23.773], [9.869, 2.32, 15.127], [10.181, 7.983, 19.623], [5.036, 4.218, 19.597], [5.038, 7.922, 19.555], [3.823, 9.62, 19.874], [8.6, 7.719, 18.44], [2.673, 6.069, 23.767], [1.78, 8.258, 15.028], [10.364, 2.567, 23.716], [5.94, 3.722, 17.901], [7.924, 6.063, 23.768], [2.666, 9.568, 23.771], [10.318, 7.82, 21.759], [9.069, 7.816, 23.346], [0.716, 3.869, 13.339], [6.482, 9.564, 22.246], [0.999, 2.597, 20.08], [9.07, 0.814, 23.348], [0.608, 6.071, 19.894], [7.595, 4.311, 21.956], [6.097, 5.72, 15.877], [0.922, 8.024, 18.073], [3.816, 0.816, 23.346], [5.068, 0.814, 21.761], [7.597, 0.812, 21.96], [2.388, 2.595, 18.402], [5.069, 7.814, 21.759], [3.816, 7.817, 23.343], [3.819, 4.316, 23.348], [10.158, 0.821, 19.559], [6.333, 9.582, 20.145], [7.46, 2.641, 15.794], [1.233, 6.069, 22.24], [7.566, 9.6, 18.51], [5.889, 6.073, 20.026], [6.482, 6.063, 22.245], [7.596, 7.816, 21.958], [5.068, 4.315, 21.763], [10.32, 0.816, 21.76], [1.04, 9.585, 20.102], [10.365, 6.068, 23.713], [1.952, 6.134, 18.005], [3.581, 0.838, 18.075], [3.33, 4.773, 18.684], [2.346, 7.82, 21.952], [2.348, 0.819, 21.955], [3.778, 2.556, 19.876], [6.482, 2.562, 22.246], [7.581, 2.496, 18.152], [1.23, 9.569, 22.241], [8.979, 2.444, 19.719], [4.944, 0.861, 19.61], [10.36, 9.569, 23.716], [1.233, 2.568, 22.243], [2.671, 2.568, 23.772], [8.574, 4.419, 18.346], [1.878, 7.278, 12.941], [9.012, 9.664, 19.966], [2.022, 6.542, 16.035], [5.107, 9.564, 23.714], [9.07, 4.313, 23.344], [5.113, 2.564, 23.72], [5.115, 6.068, 23.719], [7.918, 9.565, 23.779], [2.347, 4.318, 21.956], [4.991, 1.655, 14.405], [10.148, 4.159, 19.549], [10.319, 4.314, 21.758], [2.37, 9.608, 18.457], [3.819, 8.449, 14.01], [5.038, 7.168, 15.077], [5.853, 0.204, 13.306], [6.339, 0.788, 18.142], [3.751, 0.536, 15.576], [7.445, 6.15, 17.438], [10.433, 8.828, 15.25], [1.519, 3.586, 15.227], [10.075, 0.3, 15.28], [0.062, 8.028, 12.391], [0.919, 4.205, 17.979], [7.528, 6.711, 12.651], [1.122, 0.857, 18.16], [5.253, 3.555, 15.722], [8.847, 8.953, 12.21], [3.338, 7.511, 18.586]]}, "structure_after_r2SCAN": {"cell_angstrom": [10.5, 10.5, 29.0], "elements": "Si Si O O O O Si Si O Si Si Si O O Si O O O O O Si Si Si O Si Si O O Si Si O Si O O O O O Si Si O O O O O O O O O O O Si O Si O O O Si O O O Si O O O O O O O O Si Si O O O O O Hf Hf Hf O O O Hf O O O O O Hf O Hf O Hf O O O O Hf O O Hf O Hf Hf Hf O O Hf Hf O Hf O O O O O Hf O O O O O Hf Hf Hf O Hf O Hf O O O O O O Hf O O O O O Hf O Hf O Hg Hg O Hg Hg O Hg Hg Hg O O O Hg O O", "tags": "1110111010001000001010101001111100010000111001100100101001011110011001011121111112121222212121211222122211121122221211122121211222111122222211211111111111111111", "positions_angstrom": [[1.664, 0.681, 12.148], [7.987, 1.129, 9.172], [2.102, 5.804, 9.617], [2.651, 1.291, 7.217], [1.79, 9.973, 13.17], [2.784, 9.947, 15.962], [3.434, 7.914, 12.406], [8.625, 1.405, 6.108], [5.772, 4.839, 13.229], [2.862, 2.906, 7.148], [1.826, 6.92, 8.501], [10.411, 3.842, 6.058], [4.404, 6.664, 12.164], [6.499, 3.457, 7.381], [7.624, 4.631, 7.425], [4.256, 3.054, 6.226], [7.015, 5.874, 6.601], [8.949, 10.359, 5.685], [6.294, 9.018, 12.272], [7.37, 8.236, 5.56], [9.315, 1.881, 11.604], [3.783, 0.12, 7.255], [2.879, 4.413, 9.946], [3.461, 9.398, 6.224], [7.569, 8.196, 11.76], [7.291, 8.768, 8.766], [8.755, 1.414, 7.751], [9.129, 1.113, 17.48], [8.527, 2.94, 14.328], [7.908, 3.826, 10.161], [3.236, 3.343, 16.0], [4.486, 5.066, 12.251], [2.096, 7.242, 5.355], [6.136, 8.044, 7.876], [7.091, 1.838, 5.622], [3.312, 4.384, 13.091], [9.135, 4.276, 6.971], [0.604, 6.722, 5.842], [6.324, 7.329, 6.412], [3.176, 3.6, 8.606], [2.555, 1.925, 12.708], [0.193, 1.34, 12.172], [7.167, 2.452, 9.66], [7.843, 4.937, 8.989], [9.776, 2.42, 5.476], [7.466, 7.959, 10.143], [1.63, 8.381, 9.253], [1.421, 3.504, 6.641], [3.222, 7.095, 7.677], [9.338, 3.303, 10.769], [3.409, 7.758, 6.199], [8.639, 8.682, 7.807], [7.324, 5.207, 12.816], [4.869, 7.239, 5.69], [3.542, 8.764, 11.051], [10.0, 7.893, 5.577], [8.78, 8.806, 6.158], [1.967, 0.222, 10.595], [7.026, 10.352, 9.014], [7.18, 4.543, 11.359], [2.064, 3.486, 12.555], [8.416, 4.484, 13.748], [1.888, 3.641, 10.941], [5.224, 0.85, 7.03], [3.758, 9.966, 8.716], [8.316, 2.024, 12.916], [4.321, 4.585, 10.702], [0.204, 5.249, 5.221], [0.657, 6.54, 7.459], [2.709, 9.475, 9.863], [5.748, 2.313, 6.509], [8.928, 0.8, 10.445], [6.35, 8.806, 17.443], [6.636, 3.012, 19.66], [8.219, 3.018, 23.323], [9.947, 2.46, 14.959], [10.486, 8.431, 19.179], [5.325, 4.676, 19.175], [5.362, 8.365, 19.107], [4.131, 10.046, 19.461], [8.9, 8.125, 18.022], [2.969, 6.523, 23.317], [1.869, 8.577, 14.854], [10.661, 3.021, 23.266], [6.245, 4.231, 17.498], [8.221, 6.517, 23.318], [2.962, 10.022, 23.321], [10.614, 8.274, 21.309], [9.365, 8.27, 22.896], [0.776, 4.044, 13.301], [6.778, 10.018, 21.796], [1.3, 3.071, 19.604], [9.366, 1.267, 22.898], [0.91, 6.496, 19.422], [7.892, 4.765, 21.506], [6.612, 6.095, 15.363], [1.225, 8.478, 17.613], [4.113, 1.269, 22.896], [5.365, 1.268, 21.311], [7.894, 1.266, 21.51], [2.725, 2.976, 17.91], [5.365, 8.267, 21.309], [4.113, 8.271, 22.893], [4.115, 4.77, 22.898], [10.455, 1.267, 19.122], [6.643, 10.007, 19.706], [7.51, 2.854, 15.574], [1.529, 6.523, 21.79], [7.854, 10.057, 18.074], [6.191, 6.528, 19.587], [6.779, 6.517, 21.795], [7.893, 8.269, 21.508], [5.365, 4.768, 21.313], [10.616, 1.269, 21.31], [1.337, 10.028, 19.66], [10.662, 6.522, 23.263], [2.279, 6.578, 17.666], [3.892, 1.231, 17.639], [3.604, 5.195, 18.277], [2.643, 8.273, 21.502], [2.644, 1.272, 21.504], [4.091, 2.985, 19.405], [6.778, 3.015, 21.796], [7.84, 2.955, 17.762], [1.526, 10.023, 21.791], [9.272, 2.881, 19.326], [5.235, 1.29, 19.184], [10.657, 10.023, 23.265], [1.53, 3.021, 21.793], [2.968, 3.022, 23.322], [8.925, 4.813, 17.837], [1.941, 7.366, 12.842], [9.317, 10.09, 19.513], [2.263, 6.804, 15.71], [5.404, 10.018, 23.264], [9.366, 4.766, 22.893], [5.41, 3.018, 23.27], [5.411, 6.522, 23.269], [8.214, 10.018, 23.329], [2.644, 4.771, 21.506], [5.251, 1.953, 13.901], [10.419, 4.57, 19.108], [10.616, 4.767, 21.308], [2.68, 10.049, 18.047], [3.912, 8.606, 13.828], [5.353, 7.493, 14.78], [5.96, 0.33, 13.006], [6.632, 1.218, 17.749], [3.899, 0.958, 15.075], [7.896, 6.717, 16.828], [10.455, 8.968, 15.016], [1.103, 4.336, 15.306], [10.155, 0.451, 15.104], [0.133, 8.087, 12.28], [1.185, 4.613, 17.442], [7.622, 6.768, 12.567], [1.418, 1.291, 17.728], [5.292, 3.888, 15.479], [8.92, 9.006, 12.09], [3.665, 7.968, 18.124]]}, "run_times": ["melt and quench of 2 cells with the learned potential PET-MAD, 64 runs (160 atoms): 2,447 to 7,797 s each on 4 vCPUs (AMD EPYC, Intel Xeon).", "r²SCAN relaxation, 121 runs (160 atoms): 114 to 1,939 s each on 16 vCPUs (AMD EPYC, Intel Xeon).", "HSE06 single point, 3 runs (160 atoms): 553 to 1,151 s each on 16 vCPUs (AMD EPYC, Intel Xeon)."]}